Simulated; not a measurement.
{"formula": "Pd4CuInP", "space_group": "P4/mmm", "property": "optical response and colour of a metal", "method": {"name": "r²SCAN", "program": "our DFT code", "known_error": "In our tests on 21 metals, its reflectance near 633 nm missed the measured one by 4 percentage points in the median, but by 19 to 28 in copper, TiN and AuAl₂, and in an earlier test by 38 in VN."}, "notes": ["The spectrum is that of independent particles, without local fields or spin–orbit coupling. The free electrons' damping isn't calculated, but taken as 0.1 eV. The transitions between bands are smeared by 0.1 eV, and their lifetimes, which would smooth peaks and dips, are left out.", "A reflectance is a flat surface's at normal incidence, and the colour is that of its mirror reflection in daylight. They and ε are means over polarisations. The film is free-standing and has that mean ε, and the sunlight is AM1.5G. The sphere is far smaller than the wavelength, and a value for a range is a mean over photon energy. The dip is the lowest clear local minimum from 390 to 750 nm, and its place is only rough.", "The lowest plasmon is taken as the first energy at which ε₁ rises through zero with an ε₂ under 2, or under 5 if that zero is sharp."], "structure": {"cell": {"a": 3.957, "c": 6.797}, "sites": [["Pd", "4i", 0, 0.5, 0.2917], ["Cu", "1a", 0, 0, 0], ["In", "1c", 0.5, 0.5, 0], ["P", "1b", 0, 0, 0.5]], "relaxed_in": "r²SCAN", "starting_structure": "a calculated one, made by putting other elements into a structure from the Materials Project or the Crystallography Open Database and relaxing it with the learned potential PET-OMat"}, "values": {"unscreened_plasma_energy_of_free_electrons_eV": 5.26, "least_unscreened_plasma_energy_over_polarisations_eV": 5.06, "polarisation_of_plasmon_and_onset": "along c", "lowest_plasmon_eV": null, "interband_onset_eV": null, "reflectance_percent": {"450 nm": 54, "550 nm": 59, "633 nm": 55, "650 nm": 55}, "permittivity_at_633_nm": {"ε1": -2.0, "ε2": 20}, "dip_in_reflectance": {"wavelength_nm": 620, "reflectance_percent": 55}, "interband_ε2": {"0.5 eV": 31, "0.75 eV": 42, "1 eV": 32, "1.25 eV": 27, "1.5 eV": 21, "2 eV": 19, "3 eV": 10, "5 eV": 6.3}, "plasmonic_quality_−ε1/ε2_at_633_nm": 0.1, "colour_CIELAB": {"L*": 81, "a*": -5, "b*": 4, "C*": 6}, "sunlight_absorbed_by_an_opaque_piece_percent": 39, "daylight_through_a_10_nm_film_percent": 22, "width_of_hyperbolic_range_eV": 0.0, "absorption_of_a_small_sphere_in_water_um2_per_um3": {"400 to 700 nm": 18, "700 to 1350 nm": 5.7}, "mean_interband_ε2_from_800_to_2500_nm": 31}, "ground_state": {"method": "r²SCAN", "program": "our DFT code", "energy_above_hull_meV_per_atom": 33, "magnetic_order": "none"}, "repeats": [{"of": "a metal's optical spectrum", "report": ["Where the record gives no value, any figure that this repeat has for it isn't a value either.", "Optical spectrum by independent particles, in VASP with r²SCAN, on the structure that r²SCAN relaxed in our DFT code, without local fields or spin–orbit coupling. It takes from our DFT code what the highest bands add to ε₁. The free electrons' damping isn't calculated, but taken as 0.1 eV. VASP smears the transitions by 0.23 eV, against 0.1 in our DFT code, so more of the lowest ones' absorption can show at 0.5 eV.", "The free electrons' plasma energy is 5.27 eV (5.1 across c and 5.6 along c). The mean ε₁ first rises through zero at 4.64 eV, but with an ε₂ of 6.0 that is too damped to count as a plasmon. The mean ε has no plasmon up to 24 eV.", "The transitions between bands give a mean ε₂ of 34 at 0.5 eV, 34 at 1 eV, 19 at 2 eV, 11 at 3 eV and 6.2 at 5 eV. Up to 8 eV, it has a peak of 40 at 0.8 eV. It is already over 1 at 0.3 eV, the lowest energy that is looked at, so no onset is given.", "At 633 nm (1.96 eV) the mean ε is −2.9 + 20i, so that −ε₁/ε₂ is 0.15, and a flat surface reflects 56%, as a mean over polarisations. By axis it reflects 54% across c and 61% along c, a contrast of 8 points by the unrounded values.", "It reflects 54% at 450 nm, 58% at 550 nm and 56% at 650 nm. In daylight that is a lightness L* of 80, with a* = −3 (red is positive and green negative) and b* = 3 (yellow is positive and blue negative), for a chroma of 4.", "An opaque piece absorbs 39% of sunlight (AM1.5G), and a free film 10 nm thick, with its ε averaged over directions, would pass 23% of daylight.", "A sphere of it in water, far smaller than the wavelength, has a cross-section for absorption, in μm² for each μm³, of 18 from 400 to 700 nm and 5.6 from 700 to 1350 nm, as means over photon energy. It has no strong, clear peak between 0.5 and 5 eV, but rises to 66 by 5 eV. The sphere's plasmon needs ε₁ near −3.5 and a small ε₂.", "From 800 to 2500 nm the transitions between bands give a mean ε₂ of 32. Within that range their ε₂ is 34 at 0.5 eV, 40 at 0.75 eV, 34 at 1 eV, 26 at 1.25 eV and 21 at 1.5 eV.", "From 4.82 eV to 5.25 eV, ε₁ is negative for one polarisation and positive for another, and that is the widest of several such stretches. But to count as hyperbolic it has to be larger in size than ε₂ in both, and no such range is 0.05 eV wide. Within that stretch it comes nearest at 5.01 eV, where ε is −0.34 + 6.2i across c and 0.33 + 6.2i along c.", "These values are from the mean of the spectra on several k-meshes, whose plasma energies are 5.1, 5.2 and 5.4 eV."]}], "notes_on_the_results": {"notes": ["The free electrons' plasma energy is 5.26 eV (5.1 across c and 5.6 along c). The plasmon is given for light polarised along c, where the crystal conducts best. That polarisation's ε₁ first rises through zero at 4.63 eV, but with an ε₂ of 5.4 that is too damped to count as a plasmon. That polarisation has no plasmon up to 24 eV.", "Up to 8 eV, the mean ε₂ of the transitions between bands has a local peak of 42 at 0.8 eV. For light polarised along c, the ε₂ of the transitions between bands is already over 1 at 0.3 eV, the lowest energy that is looked at, so no onset is given.", "At 633 nm, by axis, ε is 0.16 + 18i across c and −6.3 + 23i along c. Depending on the polarisation, it reflects 52% across c and 61% along c, a contrast of 9 points.", "The absorption of a small sphere of it in water has no strong, clear peak between 0.5 and 5 eV, but rises to 65 μm² per μm³ by 5 eV. The sphere's plasmon needs ε₁ near −3.5 and a small ε₂.", "From 4.84 eV to 5.33 eV, ε₁ is negative for one polarisation and positive for another, and that is the widest of several such stretches. But to count as hyperbolic it has to be larger in size than ε₂ in both, and no such range is 0.05 eV wide. Within that stretch it comes nearest at 5.20 eV, where ε is −0.55 + 5.8i across c and 0.43 + 6.4i along c."]}, "run_times": {"this_property": ["Our DFT code, r²SCAN single point with independent-particle optics (7 atoms, 576 k-points, 111 bands, k·p interpolation between the k-points): 83 s on 4 vCPUs (AMD EPYC)."]}}